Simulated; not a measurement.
{"formula": "Y2Ga2Ge", "space_group": "C2/m", "property": "relaxed structure and formation energy", "method": {"name": "r²SCAN", "program": "dft", "known_error": "On alloys and other crystals with few anions or none in our tests, it missed measured formation enthalpies by 0.05 eV per atom and volumes by 1.5% on average. Its competing phases and elements may have used any of our builds. Put on one zero, their energies agreed within 0.13 meV per atom in nine of ten, but about one magnetic run in fifty ended in another state."}, "notes": ["The hull is built from a list of measured and predicted phases of these elements, in the same method. Most of those were relaxed by a learned potential and then loosely by DFT, which in a few left the potential's cell as it was.", "In our tests the cohesive energies of 22 transition metals missed by 0.4 eV per atom on average, and a compound carries its elements' errors in proportion.", "The states at the Fermi level are averaged over about 0.1 eV.", "A label such as Y1 counts that element's sites, in the structure's order.", "The formation energy is relative to hcp Y (ferromagnetic in r²SCAN, unlike the real metal; the moments lower that metal by about 40 meV per Y atom), α-Ga and diamond Ge.", "Our list of phases has no other structure of this formula, so none was compared."], "structure": {"cell": {"a": 10.944, "b": 4.125, "c": 10.837, "beta": 116.44}, "sites": [["Y", "4i", 0.0987, 0, 0.4015], ["Y", "4i", 0.293, 0, 0.8534], ["Ga", "4i", 0.0144, 0, 0.8984], ["Ga", "4i", 0.369, 0, 0.3908], ["Ge", "4i", 0.4233, 0, 0.1856]], "relaxed_in": "r²SCAN", "before_relaxation": {"source": "a calculated one from the Alexandria database", "space_group": "C2/m", "cell": {"a": 10.98, "b": 4.15, "c": 10.958, "beta": 117.16}, "sites": [["Y", "4i", 0.0978, 0, 0.4015], ["Y", "4i", 0.2943, 0, 0.8533], ["Ga", "4i", 0.0168, 0, 0.8996], ["Ga", "4i", 0.3666, 0, 0.3906], ["Ge", "4i", 0.4225, 0, 0.1865]]}}, "values": {"formation_energy_eV_per_atom": -0.755, "energy_above_hull_meV_per_atom": 100, "cohesive_energy_eV_per_atom": 4.31, "band_gap_eV": 0.0, "states_at_fermi_level_per_eV_per_atom": 0.43, "unenhanced_sommerfeld_coefficient_mJ_per_K2_per_mol_of_atoms": 1.02, "density_g_per_cm3": 5.91, "volume_Å3_per_atom": 21.9, "magnetic_order": "none", "dimensions_of_bonding": 3, "is_polar": false, "nearest_neighbours_Å": {"Ga–Ga": 2.36, "Ga–Ge": 2.47, "Y–Ga": 2.92, "Y–Ge": 3.02}, "neighbours": {"Y1": "6 Ga at 2.92 to 3.21 Å, 2 Ge at 3.07 Å and 3 Y (1 at 3.65 and 2 at 3.67 Å)", "Y2": "4 Ge (2 at 3.02, 1 at 3.23 and 1 at 3.31 Å) and 7 Ga (2 at 3.05, 2 at 3.20 and 3 at 3.30 Å)", "Ga1": "1 Ga at 2.36 Å, 2 Ge at 2.47 Å and 6 Y (1 at 2.92, 2 at 3.05 and 3 at 3.30 Å)", "Ga2": "1 Ge at 2.54 Å, 1 Ga at 2.79 Å and 7 Y at 2.96 to 3.21 Å", "Ge": "3 Ga (2 at 2.47 and 1 at 2.54 Å) and 6 Y at 3.02 to 3.31 Å"}, "lowest_mixture_of_other_formulas": [{"formula": "YGa2", "space_group": "P6/mmm", "share_of_atoms": 0.6, "formation_energy_eV_per_atom": -0.773, "structure_is_from": "the Materials Project"}, {"formula": "YGe", "space_group": "Cmcm", "share_of_atoms": 0.4, "formation_energy_eV_per_atom": -0.977, "structure_is_from": "the Materials Project"}], "energy_above_that_mixture_meV_per_atom": 100}, "notes_on_the_results": {"notes": ["DFT reaches this structure both by itself and after a learned potential has taken the relaxation's first steps. No distortion of lower symmetry was looked for, except any that an order of spins or orbitals brings, so the crystal may be unstable against one.", "No lower state came from starting with parallel or opposed spins. The first, coarse run had moments, which died in the relaxation."]}, "run_times": {"relaxation_and_ground_state": ["The learned potential PET-MAD, first guess at the structure, which DFT may not use (10 atoms): 18 s on 4 vCPUs (AMD EPYC).", "r²SCAN single point, 4 runs (10 atoms): from 16 s (200 k-points, light settings) to 31 s (48 k-points, spin-polarised) on 4 vCPUs (Intel Xeon), summing to 91 s.", "r²SCAN single point, 9 runs: from 10 s (10 atoms, 180 k-points, spin-polarised, light settings) to 31 s (20 atoms, 90 k-points, spin-polarised, light settings) on 16 vCPUs (AMD EPYC), summing to 2.6 min.", "r²SCAN relaxation, 3 runs (10 atoms): from 9 s (100 k-points, 5 steps) to 76 s (200 k-points, spin-polarised, 7 steps) on 16 vCPUs, summing to 2.1 min.", "r²SCAN single point with band energies (10 atoms, 240 k-points, bands at 283 k-points): 15 s on 16 vCPUs (AMD EPYC).", "Together these used 86 vCPU-minutes."]}}